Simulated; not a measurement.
{"formula": "Pt3Bi4", "space_group": "C2/m", "property": "relaxed structure and formation energy", "method": {"name": "r²SCAN", "program": "dft", "known_error": "On compounds other than oxides and halides in our tests, it missed measured formation enthalpies by 0.06 eV per atom and volumes by 1.6% on average. Its competing phases and elements may have used any of our builds. Put on one zero, their energies agreed within 0.13 meV per atom in nine of ten, but about one magnetic run in fifty ended in another state."}, "notes": ["A learned potential took the relaxation's first steps, and DFT finished it. No distortion of lower symmetry was looked for, except any that an order of spins or orbitals brings, so the crystal may be unstable against one.", "The values with spin–orbit coupling rest on a further run, with no atom moved. All the others leave it out. In our tests on four compounds of Pb, formation energies lay 0.12 eV per atom below measured enthalpies on average without the coupling, and 0.03 below with it.", "The hull is built from a list of measured and predicted phases of these elements, in the same method. Most of those were relaxed by a learned potential and then loosely by DFT, which in a few left the potential's cell as it was.", "In our tests the cohesive energies of 22 transition metals missed by 0.4 eV per atom on average, and a compound carries its elements' errors in proportion.", "Without spin–orbit coupling, which lowers free atoms of Tl, Pb, Bi and Po, the cohesive energy is too high.", "The states at the Fermi level are averaged over about 0.1 eV.", "A label such as Pt1 counts that element's sites, in the structure's order.", "The formation energy is relative to fcc Pt and rhombohedral Bi.", "Our list of phases has no other structure of this formula, so none was compared."], "caution": "Some of these results are doubtful; see the notes after them.", "values": {"formation_energy_eV_per_atom": -0.256, "energy_above_hull_meV_per_atom": 21, "cohesive_energy_eV_per_atom": 3.99, "band_gap_eV": 0.0, "states_at_fermi_level_per_eV_per_atom": 0.46, "unenhanced_sommerfeld_coefficient_mJ_per_K2_per_mol_of_atoms": 1.08, "density_g_per_cm3": 13.5, "volume_Å3_per_atom": 24.97, "magnetic_order": "none", "formation_energy_with_spin_orbit_eV_per_atom": -0.151, "band_gap_with_spin_orbit_eV": 0.0, "states_at_fermi_level_with_spin_orbit_per_eV_per_atom": 0.46, "dimensions_of_bonding": 3, "is_polar": false, "nearest_neighbours_Å": {"Pt–Bi": 2.76}, "neighbours": {"Pt1": "6 Bi (4 at 2.83 and 2 at 2.89 Å) and 2 Pt at 2.91 Å", "Pt2": "6 Bi at 2.76 to 2.88 Å and 1 Pt at 2.91 Å", "Bi1": "4 Pt (2 at 2.76, 1 at 2.79 and 1 at 2.89 Å)", "Bi2": "5 Pt (1 at 2.82, 2 at 2.83 and 2 at 2.88 Å)"}, "shortest_distances_of_other_pairs_Å": {"Bi–Bi": 3.49}, "lowest_mixture_of_other_formulas": [{"formula": "PtBi", "space_group": "P6_3/mmc", "share_of_atoms": 0.571, "formation_energy_eV_per_atom": -0.277, "structure_is_from": "the Materials Project"}, {"formula": "PtBi2", "space_group": "Pbca", "share_of_atoms": 0.429, "formation_energy_eV_per_atom": -0.276, "structure_is_from": "the Materials Project"}], "energy_above_that_mixture_meV_per_atom": 21}, "structure": {"cell": {"a": 13.684, "b": 4.249, "c": 7.231, "beta": 123.73}, "sites": [["Pt", "2a", 0, 0, 0], ["Pt", "4i", 0.2552, 0, 0.2398], ["Bi", "4i", 0.1206, 0, 0.7756], ["Bi", "4i", 0.3693, 0, 0.7058]], "relaxed_in": "r²SCAN", "before_relaxation": {"source": "a calculated one from the Alexandria database", "space_group": "C2/m", "cell": {"a": 13.425, "b": 4.45, "c": 6.138, "beta": 110.23}, "sites": [["Pt", "2a", 0, 0, 0], ["Pt", "4i", 0.2261, 0, 0.3088], ["Bi", "4i", 0.1679, 0, 0.8078], ["Bi", "4i", 0.4245, 0, 0.687]]}}, "notes_on_the_results": {"notes": ["The crystal's relaxation moved far from the starting structure.", "The relaxed crystal is itself among the listed phases, one from Alexandria.", "No lower state came from starting with parallel spins."]}, "run_times": {"relaxation_and_ground_state": ["The learned potential PET-MAD, first guess at the structure, which DFT may not use (7 atoms): 10 s on 4 vCPUs (Intel Xeon).", "r²SCAN single point, 4 runs (7 atoms): from 9 s (60 k-points, spin-polarised) to 13 s (189 k-points, spin-polarised, light settings) on 4 vCPUs (AMD EPYC), summing to 41 s.", "r²SCAN single point (7 atoms, 560 k-points): 8 s on 16 vCPUs (AMD EPYC).", "r²SCAN relaxation, 3 runs (7 atoms): from 12 s (225 k-points, 6 steps) to 15 s (243 k-points, 12 steps) on 16 vCPUs (AMD EPYC), summing to 40 s.", "r²SCAN single point with band energies (7 atoms, 288 k-points, bands at 386 k-points): 22 s on 16 vCPUs (AMD EPYC).", "r²SCAN single point with density of states (7 atoms, 108 k-points, 864-point k-mesh for the density of states): 10 s on 16 vCPUs (AMD EPYC).", "r²SCAN+SOC single point with density of states (7 atoms, 108 k-points, 864-point k-mesh for the density of states): 23 s on 16 vCPUs (AMD EPYC).", "Together these used 31 vCPU-minutes."]}}